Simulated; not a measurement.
{"formula": "Zn4B2S6O25", "space_group": "P-3", "property": "band gap under pressure", "method": {"name": "r²SCAN, from cells of slightly less and more volume with the shape and atoms relaxed, at 0 K", "program": "dft", "known_error": "In our tests of r²SCAN on nine mostly stiff crystals without moments, the gap's dE/d ln V was on average 1.0 eV from the measured one and its dE/dP 7 meV per GPa, though a soft crystal's error per GPa can be many times that."}, "notes": ["The remaining notes are on the crystal's structure and ground state.", "The gap in r²SCAN is typically 20 to 30% too narrow, by our tests."], "values": {"gap_slope_with_pressure_meV_per_GPa": 63.6, "gap_slope_with_log_volume_eV": -4.22, "least_direct_gap_slope_with_log_volume_eV": -4.22, "hydrostatic_bulk_modulus_GPa": 66.3}, "structure": {"cell": {"a": 8.004, "c": 7.501}, "sites": [["Zn", "2d", "1/3", "2/3", 0.0418], ["Zn", "2d", "1/3", "2/3", 0.4501], ["B", "2c", 0, 0, 0.1797], ["S", "6g", 0.0402, 0.3514, 0.7479], ["O", "1a", 0, 0, 0], ["O", "6g", 0.0596, 0.8664, 0.2613], ["O", "6g", 0.1187, 0.6035, 0.2466], ["O", "6g", 0.1571, 0.4187, 0.9096], ["O", "6g", 0.1524, 0.4268, 0.5854]], "relaxed_in": "r²SCAN", "starting_structure": "a calculated one from the Open Quantum Materials Database"}, "ground_state": {"method": "r²SCAN", "program": "dft", "energy_above_hull_meV_per_atom": 0, "band_gap_eV": 5.62, "magnetic_order": "none"}, "notes_on_the_results": {"notes": ["With 2% less and more volume (steps of 0.02 in ln V), and the shape and atoms relaxed, the pressure changes by +1.37 and −1.28 GPa, which is a bulk modulus of 66.3 GPa. Each 1% of volume changes a by 0.38% and c by 0.24%.", "The r²SCAN gap changes by +83 meV when squeezed and by −86 meV when stretched, so dE/d ln V is −4.22 eV and dE/dP is 63.6 meV per GPa.", "The gap stays direct, so the least direct gap has nearly the same slope."]}, "run_times": {"this_property": ["r²SCAN relaxation in a fixed cell, 5 runs (37 atoms, 5×5×5 k-mesh): from 13 s (1 step) to 34 s (6 steps) on 16 vCPUs (AMD EPYC), summing to 1.9 min.", "r²SCAN single point with band energies, 3 runs (37 atoms, 3×3×3 k-mesh, bands at 14 k-points): 7 to 12 s each on 16 vCPUs, summing to 27 s.", "Together these used 38 vCPU-minutes."]}}